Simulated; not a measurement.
{"formula": "Pt3CrO8", "space_group": "P6_3mc", "property": "electronic permittivity and Born charges", "method": {"name": "HSE06 perturbation theory, with the ions held, on the structure from r²SCAN, in its magnetic order", "program": "dft", "known_error": "In our tests of HSE06 on 15 magnetic insulators, beside four in which it gave no value or didn't finish, the electronic permittivity was typically 6% from the measured one, and no crystal's mean error was much over 10%, except in two compounds of Eu, whose values were 20 and 51% too high."}, "notes": ["HSE06, or a U, can also open a gap in a crystal that is really a metal, and an insulator's response then doesn't apply to it.", "The indices and the reflectance, at normal incidence, hold well below the gap and above the vibrations, and the polarisability is by Clausius and Mossotti's relation. A single permittivity is a mean over directions, and the single index and the reflectance follow from the mean electronic permittivity. The principal indices are listed lowest first, and the birefringence is their spread.", "Tensors have x along a and y in the plane of a and b, and a Born tensor is that of the atom at its site's listed position, with a row for each direction of the field. An element's sites are numbered in the structure's order.", "The structure's stability wasn't tested in HSE06.", "The remaining notes are on the crystal's structure and ground state.", "Without a U, r²SCAN can turn an insulating oxide or halide with moments into a metal.", "r²SCAN can give a metal moments that are too large, or that the real one lacks, and can choose the wrong order."], "caution": "Some of these results are doubtful; see the notes after them.", "values": {"electronic_permittivity": 9.95, "refractive_index": 3.15, "principal_refractive_indices": [2.774, 3.328, 3.328], "birefringence": 0.555, "reflectance_below_the_gap": 0.269, "electronic_polarisability_Å3_per_formula_unit": 24.7, "electronic_permittivity_tensor": [[11.1, 0, 0], [0, 11.1, 0], [0, 0, 7.69]], "born_charges_e": [{"site": "Pt", "mean": 3.64, "tensor": [[4.83, -0.17, 0.8], [-0.17, 4.64, -0.46], [1.14, -0.66, 1.46]]}, {"site": "Cr", "mean": 5.55, "tensor": [[5.73, 0, 0], [0, 5.73, 0], [0, 0, 5.2]]}, {"site": "O1", "mean": -1.74, "tensor": [[-2.44, 0, 0], [0, -2.44, 0], [0, 0, -0.35]]}, {"site": "O2", "mean": -1.84, "tensor": [[-2.5, 0, 0], [0, -2.5, 0], [0, 0, -0.53]]}, {"site": "O3", "mean": -2.62, "tensor": [[-3.82, 0.58, 0.52], [0.58, -3.15, -0.3], [0.95, -0.55, -0.9]]}, {"site": "O4", "mean": -1.67, "tensor": [[-0.99, -0.91, -0.51], [-0.91, -2.04, 0.3], [0.99, -0.57, -1.99]]}]}, "structure": {"cell": {"a": 6.091, "c": 8.601}, "sites": [["Pt", "6c", 0.1678, 0.8322, 0], ["Cr", "2b", "1/3", "2/3", 0.2881], ["O", "2a", 0, 0, 0.1124], ["O", "2b", "1/3", "2/3", 0.8863], ["O", "6c", 0.1683, 0.8317, 0.3861], ["O", "6c", 0.4754, 0.5246, 0.1339]], "relaxed_in": "r²SCAN", "starting_structure": "a calculated one from the Alexandria database"}, "ground_state": {"method": "r²SCAN", "program": "dft", "energy_above_hull_meV_per_atom": 106, "magnetic_order": "ferromagnetic", "kind_of_order_is_decided_in_this_method": false}, "notes_on_the_results": {"notes": ["The crystal has no gap in r²SCAN, and a separate run found one of 0.84 eV in HSE06. That gap is without spin–orbit coupling, which could narrow or close it.", "Where the gap without exact exchange is narrow or closed, as it is here, HSE06's electronic permittivity can be far off.", "The remaining notes are on the crystal's structure and ground state.", "The magnetic order is undecided, since the lowest states are too close to rank with confidence.", "The Cr ions lie on a symmetry axis and, by a rough count from the net moment, may have their d level partly filled, and no run started from a Jahn–Teller distortion that alternates from ion to ion. So r²SCAN could have missed a gap that needs such a distortion, or an order of the orbitals or charges."]}, "run_times": {"this_property": ["HSE06 single point (24 atoms, 48 k-points, spin-polarised): 2.7 min on 16 vCPUs (Intel Xeon).", "HSE06 DFPT permittivity and Born charges with their ground state (24 atoms, 48 k-points, further k-points of its own for the field's response, spin-polarised): 19 min on 32 vCPUs (Intel Xeon).", "Together these used 11 vCPU-hours."]}}